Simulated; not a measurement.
{"formula": "RbCuPdF5", "space_group": "Pnma", "property": "electronic permittivity and Born charges", "method": {"name": "HSE06 perturbation theory, with the ions held, on the structure from r²SCAN, in its magnetic order", "program": "dft", "known_error": "In our tests of HSE06 on 15 magnetic insulators, beside four in which it gave no value or didn't finish, the electronic permittivity was typically 6% from the measured one, and no crystal's mean error was much over 10%, except in two compounds of Eu, whose values were 20 and 51% too high."}, "notes": ["The indices and the reflectance, at normal incidence, hold well below the gap and above the vibrations, and the polarisability is by Clausius and Mossotti's relation. A single permittivity is a mean over directions, and the single index and the reflectance follow from the mean electronic permittivity. The principal indices are listed lowest first, and the birefringence is their spread.", "Tensors have x along a and y in the plane of a and b, and a Born tensor is that of the atom at its site's listed position, with a row for each direction of the field. An element's sites are numbered in the structure's order.", "The structure's stability wasn't tested in HSE06.", "The remaining notes are on the crystal's structure and ground state.", "r²SCAN can choose the wrong magnetic order, or give one to a crystal that really has none."], "caution": "Some of these results are doubtful; see the notes after them.", "values": {"electronic_permittivity": 2.51, "refractive_index": 1.59, "principal_refractive_indices": [1.534, 1.602, 1.618], "birefringence": 0.084, "reflectance_below_the_gap": 0.051, "electronic_polarisability_Å3_per_formula_unit": 9.67, "electronic_permittivity_tensor": [[2.35, 0, 0], [0, 2.62, 0], [0, 0, 2.57]], "born_charges_e": [{"site": "Rb", "mean": 1.29, "tensor": [[1.23, 0, 0.08], [0, 1.44, 0], [0.02, 0, 1.19]]}, {"site": "Cu", "mean": 2.28, "tensor": [[2.11, -0.13, 0.04], [-0.22, 2.44, -0.18], [0.35, -0.1, 2.28]]}, {"site": "Pd", "mean": 1.77, "tensor": [[0.67, 0, -0.4], [0, 2.38, 0], [-0.19, 0, 2.26]]}, {"site": "F1", "mean": -1.11, "tensor": [[-0.7, 0, -0.01], [0, -1.75, 0], [-0.06, 0, -0.89]]}, {"site": "F2", "mean": -1.06, "tensor": [[-0.75, -0.1, 0.23], [-0.05, -1.21, 0.61], [0.16, 0.58, -1.23]]}, {"site": "F3", "mean": -1.05, "tensor": [[-0.9, 0.15, 0.24], [0.21, -1.04, -0.51], [0.33, -0.54, -1.2]]}]}, "structure": {"cell": {"a": 6.243, "b": 7.164, "c": 10.801}, "sites": [["Rb", "4c", 0.0292, 0.25, 0.3509], ["Cu", "4a", 0, 0, 0], ["Pd", "4c", 0.1958, 0.25, 0.6989], ["F", "4c", 0.0315, 0.25, 0.0615], ["F", "8d", 0.1659, 0.0501, 0.8218], ["F", "8d", 0.2205, 0.056, 0.567]], "relaxed_in": "r²SCAN", "starting_structure": "a calculated one from the Materials Project"}, "ground_state": {"method": "r²SCAN", "program": "dft", "energy_above_hull_meV_per_atom": 11, "magnetic_order": "antiferromagnetic"}, "notes_on_the_results": {"notes": ["Where the gap without exact exchange is narrow or closed, as it is here, HSE06's electronic permittivity can be far off.", "The remaining notes are on the crystal's structure and ground state.", "Without a U, the gap in r²SCAN of a compound with moments on an open d shell can be several times too narrow."]}, "run_times": {"this_property": ["HSE06 single point (32 atoms, 18 k-points, spin-polarised): 2.4 min on 16 vCPUs (Intel Xeon).", "HSE06 DFPT permittivity and Born charges with their ground state (32 atoms, 18 k-points, further k-points of its own for the field's response, spin-polarised): 32 min on 32 vCPUs (Intel Xeon).", "Together these used 18 vCPU-hours."]}}